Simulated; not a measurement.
{"step": "cyclo[C(CHCH3)CHCHCHCH]* + O* → cyclo[C(CHCH2)CHCHCHCH]* + OH*", "face": "Co(0001)", "about": "Part of a network of reactions for the thermal atomic layer deposition of Co on itself. The slab was cut from the crystal at rev-vdW-DF2's lattice (a = 2.478, c = 4.003 Å), and is 6.0 Å thick, with its lowest 50% of atoms held. It's a magnet in rev-vdW-DF2, with up to 1.7 μB on an atom, and the learned potentials that proposed its structures take no spin. In rev-vdW-DF2's tests of this slab with Cl, CO and an adatom, a finer k-mesh than the energies' moved an energy of adsorption by up to 0.02 eV (1.2%), a wider cell (where the site was the same) by 0.01 eV (0.7%), and more held layers by 0.02 eV (0.9%), where the percentages are of those energies' mean size. r²SCAN+rVV10 makes the clean slab a stronger magnet than rev-vdW-DF2 does (1.80 μB an atom against 1.67), and can stand apart on it: counted from CH₄ and H₂, it puts a C atom 0.67 eV higher, against at most 0.13 on the pure metals without spin.", "method": "Plane-wave PAW DFT in our DFT code. rev-vdW-DF2 made the structures and vibrations, from starts that learned potentials proposed, and r²SCAN+rVV10, optB88-vdW and RPBE are single points on those structures. optB88-vdW is close kin to rev-vdW-DF2, so their agreement shows little, and RPBE has no dispersion, so it binds large fragments too weakly. A star marks what is adsorbed. Each fragment is alone in its cell on a clean face, where a film that grows is crowded and rough. Energies are electronic, with no zero-point energy unless they say so. The slab is Co64, with its lowest 32 atoms held, in a cell of 0.85 nm² by 22.5 Å, with a dipole correction. Its k-mesh is 2×2 shifted for structures and 3×3 shifted for energies, which are extrapolated from a Gaussian smearing of 0.2 eV. Each energy had a search for lower electronic states. rev-vdW-DF2's also tested for a magnet, and the other methods have spin only where it found one. Wavenumbers are with the slab held still, so by the reduced mass the stretch of a bond to one of its atoms is too low, by up to about half where that atom is much the lighter. Reactants and products are each at their lowest found, and apart, from runs that aren't among those timed here. Atoms count as bonded within 1.22 times the sum of their covalent radii plus 0.1 Å, and hollows of different stacking aren't told apart.", "search": "The learned potential PET-MAD began 18 scans and 40 guesses with the bonds half made, and refined the lowest, which it also tried at 24 other places. Another learned potential climbed from 32 copies of the lowest tops. DFT tried 4 of the lowest paths, and a lower one may exist. Moves between sites and conformers are taken to be faster than the step. One calculator jumped between all these structures, which is the likely cause of any warning on its trajectory's energy.", "known_errors": ["Against 15 barriers of small molecules on Ru, Rh, Ir and NiAl, derived from measurements (three are those of functionals that match molecular beams, one of them RPBE), the mean absolute error was 0.41 eV (46% of the mean size) in rev-vdW-DF2, 0.50 (55%) in r²SCAN+rVV10, 0.35 (39%) in optB88-vdW and 0.16 (18%) in RPBE. On average rev-vdW-DF2 put the 7 from the gas 0.56 eV (77%) too low, the 5 splittings on the surface 0.29 eV (31%) too low and the 3 recombinations 0.28 eV (22%) too high. In rev-vdW-DF2, 29 differences between them of over 0.2 eV (0.87 on average) were 58% off, and 86% had the right sign. So rev-vdW-DF2 missed our pass mark (0.2 eV and 25%, with differences under 50% off and 85% right in sign). RPBE met it. Trends between faces are barely tested. No measured case had a halogen, a precursor or a large ligand, or was on Mo or a silicide.", "A random 162 steps were searched again on PET-MAD alone, about three times as hard and from another seed. In rev-vdW-DF2 its top was over 0.1 eV lower (about 14% of a typical barrier) in 24, and that much higher in 11. Only 10 of the lower ones were converged saddles that lead to the products, and those were at most 0.5 eV lower.", "As a test of the program alone, VASP made r²SCAN+rVV10 single points on the same structures for 1099 steps of smaller fragments without spin. Its barriers differed from our DFT code's by a mean 0.004 eV (0.6% of their mean size), and by at most 0.03."], "outcome": "The top is a saddle that was converged on DFT's forces, with a negative curvature along its mode. DFT relaxations from its two sides gave the structures before and after it. Those could stop at 0.05 eV/Å, so either may be a shelf and no true minimum.", "top_above_the_reactants_eV": {"rev-vdW-DF2": 0.99, "r²SCAN+rVV10": 0.62, "optB88-vdW": 1.15, "RPBE": 1.27, "range": "0.65 eV, 65% of their mean size (0.53 eV without RPBE)"}, "reaction_energy_eV": {"rev-vdW-DF2": -0.03, "r²SCAN+rVV10": -0.28, "optB88-vdW": 0.1, "RPBE": 0.21, "range": "0.49 eV, 316% of their mean size (0.38 eV without RPBE)", "signs": "differ"}, "rates": {"about": "By transition-state theory, at kT/h over the highest in free energy of the top and the two sides, with no tunnelling, diffusion or count of equivalent paths. Where two fragments meet, a constant is per site, and is to be multiplied by both coverages. The adsorbate's atoms vibrate harmonically on a rigid slab, with imaginary modes and those under 50 cm⁻¹ raised to that, which understates the entropy of what is loosely bound.", "°C": [200, 300, 400], "forward": {"rev-vdW-DF2_zero_point_change_to_the_top_eV": -0.19, "rev-vdW-DF2_prefactor_over_the_top_at_300_°C_per_s": "2.7e+12", "log10_rate_constant_per_s": {"rev-vdW-DF2": [3.8, 5.4, 6.5], "r²SCAN+rVV10": [7.8, 8.7, 9.3], "optB88-vdW": [2.1, 4.0, 5.3], "RPBE": [0.9, 2.9, 4.4], "range": [6.9, 5.8, 4.9], "range_without_RPBE": [5.7, 4.7, 4.0]}}, "backward": {"rev-vdW-DF2_zero_point_change_to_the_top_eV": -0.14, "rev-vdW-DF2_prefactor_over_the_top_at_300_°C_per_s": "6.1e+12", "log10_rate_constant_per_s": {"rev-vdW-DF2": [3.4, 5.1, 6.2], "r²SCAN+rVV10": [4.7, 6.1, 7.1], "optB88-vdW": [3.0, 4.7, 6.0], "RPBE": [2.9, 4.7, 5.9], "range": [1.8, 1.4, 1.2], "range_without_RPBE": [1.7, 1.4, 1.1]}}}, "in_rev-vdW-DF2": {"apart": {"cyclo[C(CHCH3)CHCHCHCH]*": "C to 1 Co (×5)", "O*": "O to 3 Co", "cyclo[C(CHCH2)CHCHCHCH]*": "C to 3 Co; C to 1 Co (×5)", "OH*": "O to 3 Co"}, "along_the_path": {"before": {"eV_against_the_top_on_the_structures_mesh": -0.92, "parting_C1–H3_Å": 1.1, "forming_H3–O16_Å": 2.49, "bonded": "C to 2 Co; C to 1 Co (×5); O to 3 Co"}, "top": {"eV_against_the_top_on_the_structures_mesh": 0.0, "parting_C1–H3_Å": 1.5, "forming_H3–O16_Å": 1.28, "bonded": "C to 1 Co (×7); O to 3 Co"}, "after": {"eV_against_the_top_on_the_structures_mesh": -0.68, "parting_C1–H3_Å": 2.94, "forming_H3–O16_Å": 0.97, "bonded": "C to 1 Co (×7); O to 3 Co"}}, "at_the_top": {"bonds_to_the_slab_Å": {"C1–Co(s)": [2.13], "C5–Co(s)": [2.13], "C7–Co(s)": [1.99], "C8–Co(s)": [2.22], "C10–Co(s)": [2.08], "C12–Co(s)": [2.07], "C14–Co(s)": [2.28], "O16–Co(s)": [1.93, 1.95, 2.02]}, "own_bonds_Å": {"C1–C5": 1.46, "C5–C7": 1.45, "C7–C8": 1.46, "C8–C10": 1.45, "C10–C12": 1.47, "C7–C14": 1.46, "C12–C14": 1.45}, "bader_charge_e": -1.43, "bader_charges_e": {"C1": -0.23, "C5": -0.15, "C7": -0.11, "C8": -0.17, "C10": -0.13, "C12": -0.13, "C14": -0.17, "O16": -1.04}, "work_function_eV": {"clean": 5.21, "with_it": 4.07}, "d_band_centre_of_the_bonded_atoms_when_clean_eV": -1.39, "moment_of_the_cell_μB": {"clean": 106.89, "with_it": 105.04}, "largest_move_of_a_slab_atom_Å": 0.2, "wavenumbers_cm-1": "1498i 97 101 124 215 246 251 257 305 319 387 412 449 479 568 590 616 625 721 734 743 752 787 848 871 922 941 956 977 1014 1058 1102 1169 1190 1232 1255 1276 1311 1327 1392 1417 2845 2964 2975 3029 3040 3094 3108", "structure_Å": "C1 0.00 0.00 2.32; H2 0.75 0.59 2.87; H3 1.11 -0.64 1.55; H4 -0.24 -0.94 2.84; C5 -1.18 0.76 1.91; H6 -2.16 0.27 2.10; C7 -1.25 2.21 1.93; C8 -0.13 3.15 1.97; H9 0.87 2.88 2.32; C10 -0.68 4.48 2.10; H11 -0.16 5.31 2.59; C12 -2.14 4.38 2.06; H13 -2.79 5.13 2.51; C14 -2.48 2.99 1.90; H15 -3.45 2.56 2.21; O16 2.21 -1.25 1.31; Co(s) -0.14 0.03 0.20; Co(s) -1.37 2.18 -0.06; Co(s) -0.08 4.36 0.10; Co(s) -2.62 4.31 0.05; Co(s) 3.60 -2.07 0.09; Co(s) 2.39 0.14 0.00; Co(s) 1.08 -2.13 -0.01"}}, "run_times": ["a search for a fragment's poses with the learned potential PET-MAD (79 atoms): 618 s on 16 vCPUs (AMD EPYC).", "a search for a step's saddles with the learned potential PET-MAD (80 atoms): 2,779 s on 16 vCPUs (Intel Xeon).", "rev-vdW-DF2 search for a saddle and its ends in our DFT code, with the learned potential PET-MAD choosing the steps, 2 runs (80 atoms): 791 to 1,435 s each on 16 vCPUs (AMD EPYC, Intel Xeon).", "rev-vdW-DF2 relaxation of a slab in our DFT code (64 atoms): 82 s on 16 vCPUs (Intel Xeon).", "rev-vdW-DF2 single point on a slab in our DFT code, with a search for lower electronic states, 3 runs (64 to 80 atoms): 128 to 294 s each on 16 vCPUs (AMD EPYC, Intel Xeon).", "r²SCAN+rVV10 single point on a slab in our DFT code, with a search for lower electronic states, 2 runs (64 to 80 atoms): 241 to 284 s each on 16 vCPUs (AMD EPYC).", "optB88-vdW single point on a slab in our DFT code, with a search for lower electronic states, 2 runs (64 to 80 atoms): 146 to 277 s each on 16 vCPUs (AMD EPYC, Intel Xeon).", "RPBE single point on a slab in our DFT code, with a search for lower electronic states, 2 runs (64 to 80 atoms): 124 to 290 s each on 16 vCPUs (AMD EPYC, Intel Xeon).", "searches for saddles and their ends with a learned potential, and not DFT (80 atoms): 19 s on one shared H100.", "rev-vdW-DF2 force constants of an adsorbate by finite differences in our DFT code, 3 runs (80 atoms): 570 to 1,316 s each on 16 vCPUs (AMD EPYC, Intel Xeon)."]}